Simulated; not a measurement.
{"material": "Pm-3m TiRe(110) on I4/mcm CuAl₂(110)", "family": "joints between two conductors", "design": {"substrate": "CuAl2", "film": "TiRe", "fit": 1}, "method": "One abrupt interface between two stoichiometric slabs in vacuum, at 0 K, with the film strained to the substrate. Indices are on the axes of each space group's standard setting. Each crystal was relaxed beforehand in r²SCAN+rVV10 in VASP. The learned potential PET-MAD ranked its faces and endings, and with D3 chose the arrangement, and but for magnetic metals and some other magnets set the film's thinning and inner displacements and each slab's far face, which DFT holds as they are. r²SCAN+rVV10 in our DFT code (PAW, 480 eV, dipole correction) relaxed up to 6 Å on each side of the interface, and the same atoms of each slab alone, for up to three pairs of endings. The values are those of the pair with the highest work of separation less the cost of its two cuts, which is the potential's less what the bare slabs gain in DFT.", "check_against_measurements": {"summary": "The works were compared with published values for 30 pairs. The 6 pairs of solid elements, whose values rest on estimated surface energies, were 0.27 J/m² off (root mean square), but the 24 of a metal on a carbide, nitride or boride, mostly measured as liquid drops and then raised by 28% (the median by which the solid metals' calculated surface energies exceed their liquids' measured surface tensions), were 1.3 J/m² too high on average, and their differences hardly beat predicting none (1.15 against 1.26 J/m²). The work functions of 41 faces, nearly all of elements, were 0.31 eV off, and 0.11 eV too low on average. Works between other compounds, and the distance, are unchecked. About a fifth of the library was added after this comparison: most of its magnets, ordered alloys and semimetals, every crystal of over 24 atoms, and those with Pr, Nd or a noble gas.", "properties": {"work of separation": {"bar": "missed, with an error in a change of 1.18 J/m², against a bar of 0.45 and 1.44 for predicting no change", "least_change_taken_as_resolved": "1.45 J/m²"}, "contact potential": {"bar": "missed, with an error in a change of 0.41 eV, against a bar of 0.30 and 0.82 for predicting no change", "least_change_taken_as_resolved": "0.45 eV"}}}, "warnings": ["Nothing tests how far the two crystals would react in time, or whether this interface could be grown. Other faces, endings or oxygen contents can give very different values."], "caution": "Some of these results are doubtful; see the notes after them.", "substrate": {"formula": "CuAl2", "space_group": "I4/mcm", "lattice_lengths_A": [5.99, 5.99, 4.791], "face": "(110)", "cells_in_the_ending": 1, "outer_planes_before_relaxing": "Al₂, Al at 1.3 Å, Cu₂ at 2.1 Å, Al at 2.9 Å", "on_the_relaxed_bare_face": "each element's outermost atom lies at a depth of 0.0 Å for Al and 2.1 Å for Cu", "bare_work_function_eV": 4.5}, "film": {"formula": "TiRe", "space_group": "Pm-3m", "lattice_lengths_A": [3.097, 3.097, 3.097], "face": "(110)", "cells_in_the_ending": 1, "outer_planes_before_relaxing": "TiRe, TiRe at 2.2 Å", "on_the_relaxed_bare_face": "each element's outermost atom lies at a depth of 0.0 Å for Re and 0.0 Å for Ti", "note": "The lattice lengths are the unstrained crystal's, and the bare levels the strained film's.", "bare_work_function_eV": 4.8}, "fit": "6 cells of TiRe(110) on 4 of CuAl₂(110), with [1-10] along [1-10], in 81.2 Å² and 144 atoms; the film is strained by +3.1% and −3.3% in the plane and +0.4% along its normal", "values": {"work_of_separation_J_per_m2": 4.17, "shortest_distance_across_A": 2.57, "contact_potential_eV": 0.3}, "standard_errors": {}, "definitions": {"work_of_separation_J_per_m2": "The energy to part the interface into two relaxed slabs, with the film still strained.", "shortest_distance_across_A": "The shortest distance between an atom of the substrate and one of the film.", "contact_potential_eV": "The film's work function less the substrate's, on the bare faces that join."}, "search": ["the learned potential PET-MAD, with D3's dispersion, relaxed 32 placings of 2 pairs of endings, and has a work of separation of 4.66 J/m² for this one", "CuAl₂ ends, before relaxing and in one cell of its face, in Al₂, Al at 1.3 Å, Cu₂ at 2.1 Å, Al at 2.9 Å", "TiRe ends, before relaxing and in one cell of its face, in TiRe, TiRe at 2.2 Å"], "other_endings": ["in the same DFT with CuAl₂ ending in Al, Cu₂ at 0.8 Å, Al at 1.5 Å, Al₂ at 2.9 Å, which ranks 0.47 J/m² behind: contact potential +0.33 eV and work of separation 3.70 J/m², with a bare work function of 4.47 eV for CuAl₂ and Re–Al nearest across (its joined cell's furthest atom, of Al, moved 1.16 Å)"], "bonding": "shortest distance across 2.57 Å (Re–Al, the film's atom first); contacts within 1.17 times their covalent radii and 0.7 Å of both atoms' shortest: Re–Al 29.6 per nm² at 2.57–2.92 Å, Ti–Al 29.6 per nm² at 2.65–3.17 Å", "structure": {"cell_A": [[0.0, 8.471, 0.0], [-9.582, 0.0, 0.0], [0.0, 0.0, 38.4]], "symbols": "Al Cu Cu Al Al Al Al Cu Cu Al Al Al Al Cu Cu Al Al Al Al Cu Cu Al Al Al Al Cu Cu Al Al Al Al Cu Cu Al Al Al Al Cu Cu Al Al Al Al Cu Cu Al Al Al Al Cu Cu Al Al Al Al Cu Cu Al Al Al Al Cu Cu Al Al Al Al Cu Cu Al Al Al Ti Re Ti Re Ti Re Ti Re Ti Re Ti Re Ti Re Ti Re Ti Re Ti Re Ti Re Ti Re Ti Re Ti Re Ti Re Ti Re Ti Re Ti Re Ti Re Ti Re Ti Re Ti Re Ti Re Ti Re Ti Re Ti Re Ti Re Ti Re Ti Re Ti Re Ti Re Ti Re Ti Re Ti Re Ti Re Ti Re", "substrate_atoms": 72, "positions_from_the_learned_potential_A": [[-2.4, 6.36, 7.27], [-3.59, 0.0, 7.71], [-1.2, 0.0, 7.71], [-4.79, 6.35, 8.42], [-2.4, 7.72, 9.81], [-2.4, 4.99, 9.82], [-4.79, 6.35, 11.15], [-1.2, 0.0, 11.9], [-3.59, 0.0, 11.9], [-2.4, 6.35, 12.67], [-4.75, 7.8, 14.09], [-4.78, 5.08, 14.07], [-2.36, 6.28, 15.36], [-3.45, 0.14, 16.15], [-1.1, 8.25, 15.95], [-6.24, 7.02, 18.06], [-3.14, 7.01, 18.04], [-1.58, 4.9, 18.1], [-0.0, 2.12, 7.27], [-1.2, 4.24, 7.71], [-8.38, 4.24, 7.71], [-2.4, 2.12, 8.42], [-0.0, 3.49, 9.81], [-0.0, 0.75, 9.82], [-2.4, 2.12, 11.15], [-8.38, 4.24, 11.9], [-1.2, 4.24, 11.9], [-9.58, 2.12, 12.67], [-2.49, 3.45, 13.97], [-2.33, 0.77, 14.01], [-9.44, 1.9, 15.34], [-1.18, 3.92, 15.95], [-8.42, 4.13, 15.98], [-3.12, 2.76, 18.03], [-9.48, 2.83, 18.01], [-1.55, 0.66, 18.11], [-7.19, 6.36, 7.27], [-8.39, 0.0, 7.71], [-5.99, 0.0, 7.71], [-0.0, 6.35, 8.42], [-7.19, 7.72, 9.81], [-7.19, 4.99, 9.82], [-9.58, 6.35, 11.15], [-5.99, 0.0, 11.9], [-8.38, 0.0, 11.9], [-7.19, 6.35, 12.67], [-9.55, 7.57, 13.91], [-0.03, 4.9, 13.98], [-7.06, 6.32, 15.36], [-8.36, 8.24, 15.96], [-6.0, 0.15, 16.17], [-9.47, 7.02, 17.94], [-7.84, 0.66, 18.12], [-7.77, 4.89, 18.14], [-4.79, 2.12, 7.27], [-5.99, 4.24, 7.71], [-3.59, 4.24, 7.71], [-7.19, 2.12, 8.42], [-4.79, 3.49, 9.81], [-4.79, 0.75, 9.82], [-7.19, 2.12, 11.15], [-3.59, 4.24, 11.9], [-5.99, 4.24, 11.9], [-4.79, 2.12, 12.67], [-7.13, 3.47, 14.01], [-7.17, 0.76, 14.01], [-4.76, 2.22, 15.46], [-6.01, 4.3, 16.18], [-3.52, 4.3, 16.15], [-6.26, 2.74, 18.06], [-4.71, 4.87, 18.19], [-4.69, 0.64, 18.19], [-3.09, 6.96, 31.13], [-4.69, 4.84, 31.01], [-3.09, 4.84, 28.91], [-4.69, 6.96, 28.96], [-3.09, 6.96, 26.75], [-4.69, 4.84, 26.74], [-3.09, 4.85, 24.56], [-4.69, 6.96, 24.56], [-3.08, 6.96, 22.38], [-4.69, 4.84, 22.39], [-3.09, 4.85, 20.29], [-4.69, 6.97, 20.13], [-3.09, 2.73, 31.13], [-4.69, 0.61, 31.01], [-3.09, 0.61, 28.91], [-4.69, 2.73, 28.96], [-3.09, 2.73, 26.75], [-4.69, 0.61, 26.74], [-3.09, 0.61, 24.56], [-4.69, 2.73, 24.56], [-3.09, 2.73, 22.38], [-4.69, 0.61, 22.38], [-3.09, 0.61, 20.29], [-4.69, 2.73, 20.12], [-6.28, 6.96, 31.13], [-7.88, 4.84, 31.01], [-6.28, 4.84, 28.91], [-7.88, 6.96, 28.96], [-6.29, 6.96, 26.75], [-7.88, 4.84, 26.74], [-6.29, 4.85, 24.56], [-7.89, 6.96, 24.55], [-6.29, 6.97, 22.38], [-7.89, 4.85, 22.36], [-6.28, 4.84, 20.31], [-7.88, 6.98, 20.06], [-6.28, 2.73, 31.13], [-7.88, 0.61, 31.01], [-6.28, 0.61, 28.91], [-7.88, 2.73, 28.96], [-6.29, 2.73, 26.75], [-7.88, 0.61, 26.74], [-6.29, 0.61, 24.56], [-7.89, 2.73, 24.55], [-6.29, 2.73, 22.38], [-7.89, 0.61, 22.35], [-6.29, 0.61, 20.29], [-7.88, 2.74, 20.07], [-9.48, 6.96, 31.13], [-1.49, 4.84, 31.01], [-9.48, 4.84, 28.91], [-1.49, 6.96, 28.96], [-9.48, 6.96, 26.75], [-1.49, 4.84, 26.74], [-9.48, 4.85, 24.55], [-1.49, 6.96, 24.55], [-9.48, 6.97, 22.35], [-1.49, 4.85, 22.35], [-9.48, 4.86, 20.21], [-1.49, 6.97, 20.04], [-9.48, 2.73, 31.13], [-1.49, 0.61, 31.01], [-9.48, 0.61, 28.91], [-1.49, 2.73, 28.96], [-9.48, 2.73, 26.75], [-1.49, 0.61, 26.74], [-9.48, 0.61, 24.55], [-1.49, 2.73, 24.55], [-9.48, 2.73, 22.35], [-1.49, 0.61, 22.35], [-9.48, 0.62, 20.23], [-1.5, 2.74, 20.06]], "relaxed_positions_A": [[-2.4, 6.36, 7.27], [-3.59, 0.0, 7.71], [-1.2, 0.0, 7.71], [-4.79, 6.35, 8.42], [-2.4, 7.72, 9.81], [-2.4, 4.99, 9.82], [-4.79, 6.35, 11.15], [-1.2, 0.0, 11.9], [-3.59, 0.0, 11.9], [-2.4, 6.35, 12.67], [-4.77, 7.78, 14.08], [-4.77, 5.05, 14.08], [-2.36, 6.25, 15.35], [-3.48, 0.11, 16.17], [-1.13, 8.23, 15.98], [-6.24, 6.99, 18.09], [-3.16, 6.99, 18.07], [-1.62, 4.89, 18.11], [-0.0, 2.12, 7.27], [-1.2, 4.24, 7.71], [-8.38, 4.24, 7.71], [-2.4, 2.12, 8.42], [-0.0, 3.49, 9.81], [-0.0, 0.75, 9.82], [-2.4, 2.12, 11.15], [-8.38, 4.24, 11.9], [-1.2, 4.24, 11.9], [-9.58, 2.12, 12.67], [-2.45, 3.44, 13.98], [-2.36, 0.75, 14.02], [-9.51, 1.89, 15.32], [-1.15, 3.97, 15.97], [-8.4, 4.07, 15.98], [-3.14, 2.72, 18.05], [-9.49, 2.82, 18.01], [-1.56, 0.64, 18.14], [-7.19, 6.36, 7.27], [-8.39, 0.0, 7.71], [-5.99, 0.0, 7.71], [-0.0, 6.35, 8.42], [-7.19, 7.72, 9.81], [-7.19, 4.99, 9.82], [-9.58, 6.35, 11.15], [-5.99, 0.0, 11.9], [-8.38, 0.0, 11.9], [-7.19, 6.35, 12.67], [-9.56, 7.6, 13.92], [0.01, 4.93, 13.98], [-7.11, 6.29, 15.36], [-8.38, 8.24, 15.98], [-6.02, 0.12, 16.2], [-9.49, 6.99, 17.94], [-7.84, 0.64, 18.14], [-7.78, 4.88, 18.13], [-4.79, 2.12, 7.27], [-5.99, 4.24, 7.71], [-3.59, 4.24, 7.71], [-7.19, 2.12, 8.42], [-4.79, 3.49, 9.81], [-4.79, 0.75, 9.82], [-7.19, 2.12, 11.15], [-3.59, 4.24, 11.9], [-5.99, 4.24, 11.9], [-4.79, 2.12, 12.67], [-7.12, 3.45, 14.0], [-7.17, 0.75, 14.02], [-4.76, 2.2, 15.47], [-6.0, 4.29, 16.2], [-3.51, 4.28, 16.18], [-6.27, 2.72, 18.07], [-4.71, 4.84, 18.23], [-4.71, 0.63, 18.21], [-3.1, 6.95, 31.19], [-4.7, 4.83, 31.08], [-3.1, 4.83, 28.98], [-4.69, 6.95, 29.02], [-3.1, 6.95, 26.81], [-4.7, 4.83, 26.8], [-3.1, 4.83, 24.61], [-4.7, 6.95, 24.63], [-3.1, 6.95, 22.41], [-4.7, 4.83, 22.42], [-3.1, 4.83, 20.33], [-4.7, 6.95, 20.15], [-3.1, 2.71, 31.19], [-4.7, 0.59, 31.08], [-3.1, 0.59, 28.98], [-4.69, 2.71, 29.02], [-3.1, 2.71, 26.81], [-4.7, 0.59, 26.8], [-3.1, 0.59, 24.61], [-4.7, 2.71, 24.63], [-3.1, 2.71, 22.41], [-4.7, 0.59, 22.42], [-3.1, 0.59, 20.33], [-4.7, 2.71, 20.14], [-6.29, 6.95, 31.19], [-7.89, 4.83, 31.08], [-6.29, 4.83, 28.98], [-7.89, 6.95, 29.02], [-6.29, 6.95, 26.81], [-7.89, 4.83, 26.8], [-6.3, 4.83, 24.61], [-7.9, 6.95, 24.62], [-6.3, 6.95, 22.42], [-7.9, 4.83, 22.39], [-6.3, 4.83, 20.34], [-7.9, 6.95, 20.06], [-6.29, 2.71, 31.19], [-7.89, 0.59, 31.08], [-6.29, 0.59, 28.98], [-7.89, 2.71, 29.02], [-6.29, 2.71, 26.81], [-7.89, 0.59, 26.8], [-6.3, 0.59, 24.61], [-7.9, 2.71, 24.62], [-6.3, 2.71, 22.41], [-7.9, 0.59, 22.39], [-6.3, 0.59, 20.34], [-7.9, 2.72, 20.07], [-9.49, 6.95, 31.19], [-1.5, 4.83, 31.08], [-9.48, 4.83, 28.98], [-1.5, 6.95, 29.02], [-9.49, 6.95, 26.81], [-1.5, 4.83, 26.8], [-9.49, 4.83, 24.59], [-1.5, 6.95, 24.62], [-9.49, 6.95, 22.37], [-1.5, 4.83, 22.38], [-9.49, 4.84, 20.24], [-1.5, 6.95, 20.05], [-9.49, 2.71, 31.19], [-1.5, 0.59, 31.08], [-9.48, 0.59, 28.98], [-1.5, 2.71, 29.02], [-9.49, 2.71, 26.81], [-1.5, 0.59, 26.8], [-9.49, 0.59, 24.59], [-1.5, 2.71, 24.62], [-9.49, 2.72, 22.38], [-1.5, 0.59, 22.39], [-9.49, 0.6, 20.27], [-1.51, 2.72, 20.06]], "largest_force_eV_per_A": 0.024}, "notes_on_the_results": {"warnings": ["The joined cell has rearranged, moving an atom of Al in CuAl₂ by 2.0 Å, and another search could end elsewhere."]}, "run_times": ["structure search with the learned potential PET-MAD and D3 (144 atoms): 222 s on 16 vCPUs (AMD EPYC).", "r²SCAN+rVV10 relaxation of a slab in our DFT code, 5 runs (72 to 144 atoms): 52 to 277 s each on 16 vCPUs (AMD EPYC, Intel Xeon).", "r²SCAN+rVV10 single point of a slab in our DFT code, 5 runs (72 to 144 atoms): 56 to 355 s each on 16 vCPUs (AMD EPYC, Intel Xeon)."]}